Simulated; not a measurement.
{"formula": "Ca5PuTe6", "space_group": "C2/m", "property": "Bader charges", "method": {"name": "r²SCAN+rVV10, with Bader's analysis of the density", "program": "our DFT code", "known_error": "In our tests on over 100 crystals, our DFT code's and VASP's mean charges of an element differed by 0.01 e in the median, and by about 0.3 e at most, in perchlorates, where our DFT code's match a calculation with all the electrons."}, "notes": ["A Bader charge is not an oxidation state: in a salt it's usually smaller, and in an alloy it also counts how the atoms share the space.", "Our own script averages the atoms' charges, and gives any maximum of the density on a bond between two like atoms of a non-metal or metalloid to those atoms.", "Electrons between the atoms, as in an electride, count as an atom's unless the density has a maximum there.", "The values leave out spin–orbit coupling.", "The remaining notes are on the crystal's structure and ground state.", "A partly filled 5f shell has several states in r²SCAN, and a calculation can end in one that is up to 0.1 eV per atom above the lowest, with another gap and another ranking of the magnetic orders. In our tests, r²SCAN's volumes for metals with moments on plutonium ran from 6% too small to 10% too large.", "The ground state's moments on plutonium are the spins alone, without the orbital moments that spin–orbit coupling brings. The real moments on plutonium, and their order, may be quite different, and in many such metals they vanish.", "DFT can miss strong correlation in the 5f bands of plutonium, so the real states at the Fermi level may be quite different.", "r²SCAN+rVV10 can give a metal moments that are too large, or that the real one lacks, and can choose the wrong order."], "structure": {"cell": {"a": 7.79, "b": 13.488, "c": 7.775, "beta": 109.55}, "sites": [["Ca", "2a", 0, 0, 0], ["Ca", "4g", 0, 0.334, 0], ["Ca", "4h", 0, 0.1668, 0.5], ["Pu", "2d", 0, 0.5, 0.5], ["Te", "4i", 0.2478, 0, 0.7513], ["Te", "8j", 0.2484, 0.1678, 0.2483]], "relaxed_in": "r²SCAN+rVV10", "starting_structure": "a calculated one from the Alexandria database"}, "values": {"mean_charges_e": {"Ca": 1.46, "Pu": 1.42, "Te": -1.46}, "mean_basin_volumes_Å3": {"Ca": 14.8, "Pu": 24.6, "Te": 47.7}}, "ground_state": {"method": "r²SCAN+rVV10", "program": "our DFT code", "energy_above_hull_meV_per_atom": 24, "magnetic_order": "ferromagnetic"}, "run_times": {"this_property": ["Our DFT code, r²SCAN+rVV10 single point with Bader charges (12 atoms, 288 k-points, spin-polarised): 20 min on 16 vCPUs (Intel Xeon)."]}}